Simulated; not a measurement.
{"material": "amorphous SiO₂/largely crystalline HfO₂ with an oxide layer of 75% Th and 25% Al", "family": "dipole layers between amorphous silica and largely crystalline hafnia", "design": {"dopant": "Th", "codopant": "Al", "share": 25}, "added_cations_1e14_per_cm2": {"Al": 1.81, "Th": 5.44}, "method": "Learned potentials made this structure. NEP89 quenched the two films, and PET-MAD relaxed them, and then, with every mass set to 25 u, melted the middle of the stack at 5000 K, held it at 3200 K for 4.5 ps, cooled it to 1400 K in 9 ps and then to 100 K, and relaxed it. r²SCAN at 500 eV (PAW, Γ point, dipole correction) then relaxed it for up to 12 steps, towards 0.12 eV/Å. Atoms tagged 0 stayed where the potentials put them, and those tagged 2 moved as one body. The undoped stacks' and crystalline oxides' values were calculated beforehand in the DFT code, with the same PAW files. A threshold shift is the vacuum step of a blank, which is the same stack with a layer of HfO₂, less this stack's.", "check_against_measurements": "This method missed its check: for six elements, differences between mean shifts were 0.32 V off, where 0.25 was allowed and predicting no change gives 0.44. That supports a large change's direction, and not its size. The other quantities are unchecked. Measured with Al alone, in other stacks: +40 mV for each 10¹⁴/cm² (Suarez-Segovia et al., IEEE Electron Device Letters), and +0.12 V for 0.56 nm of its oxide (Zheng et al., IEEE Transactions on Electron Devices, 2022). No measured shift was compared for Th.", "limits": "There is no silicon channel, gate metal or fixed charge, and the layer was put at the interface by hand. The potentials have no explicit long-range electrostatics. PET-MAD's energies favour large dipoles more than r²SCAN's do, so it probably exaggerates differences between layers. The slab's free faces can set its gap. The melt's height is fixed by an assumed volume for each oxide, which the added thickness mostly repeats.", "note": "This is one small glass. Its step scatters from glass to glass by 0.6 to 1.2 V, depending on the layer, so only the mean of many is a prediction. A state's shares are as the DFT code divides it among the atoms, and another division would give other shares.", "zero_of_the_shifts": "The blank only adds HfO₂ to HfO₂, which should shift nothing, yet its vacuum step lies 0.26 ± 0.05 V from that of the stack with no layer, for an unknown cause. So the zero of these shifts is unsure by about that much, and those from the blank were mostly more negative than the measured ones. This layer's mean shift is negative from the blank and positive from the stack with no layer, so the calculation doesn't show which way it moves a threshold.", "threshold_shift_of_all_cells_V": {"mean": -0.252, "standard_error": 0.064, "cells": 127, "mean_from_the_stack_with_no_layer": 0.019}, "r2SCAN": {"vacuum_step_hafnia_less_silica_eV": -0.247, "slab_gap_eV": 4.323, "highest_filled_state_shares": {"O": 0.93, "Si": 0.01, "Hf": 0.01, "Al": 0.01, "Th": 0.05}, "lowest_empty_state_shares": {"O": 0.46, "Si": 0.0, "Hf": 0.44, "Al": 0.0, "Th": 0.1}, "threshold_shift_V": -0.207, "largest_force_left_eV_per_angstrom": 1.031, "dopants": {"Al": {"effective_coordination_number": 4.11, "oxygen_bond_angstrom": 1.836, "share_of_its_oxygens_on_Si": 0.33, "share_of_its_oxygens_on_Hf": 0.56}, "Th": {"effective_coordination_number": 6.22, "oxygen_bond_angstrom": 2.338, "share_of_its_oxygens_on_Si": 0.14, "share_of_its_oxygens_on_Hf": 0.79}}, "Si_O_Si_bridges": 44, "oxygens_on_one_Si": 8, "O_O_bonds": 0}, "structure_from_the_learned_potentials": {"cell_angstrom": [10.5, 10.5, 30.0], "elements": "O O Si Si Si O O O Si O O Si O O Si O Si O Si Si O O O O O Si O Si O O O O Si O Si Si O O Si O O O O Si O O O O O O Si O O Si O O O O O O Si O Si O Si Si O O O Si Si O O O O O O O Hf O O Hf O Hf O Hf Hf O Hf O Hf Hf O O Hf O O O Hf O O O O O O Hf O O Hf O O Hf O O Hf O Hf O Hf O Hf Hf Hf O Hf O Hf O O O Hf O O O O O O O O O Hf O O Hf Al O O O Th O O Th O O O O O Th O Th O Th Th O O O Al", "tags": "11100011100110011011101000011110000000100010011110101111001111101011100022111121112122111221121122212221122111211111211112212211121212112211111211111111111111111111111", "positions_angstrom": [[6.584, 2.116, 9.958], [9.601, 0.991, 10.547], [0.808, 6.547, 11.295], [5.177, 0.056, 7.094], [10.236, 8.836, 7.48], [8.065, 0.122, 8.793], [9.126, 2.565, 16.532], [2.759, 9.877, 10.685], [8.788, 3.551, 12.976], [1.141, 4.42, 7.873], [4.697, 5.555, 5.913], [0.554, 5.105, 13.846], [7.796, 3.194, 14.207], [2.021, 5.082, 5.508], [1.091, 3.98, 6.307], [1.203, 5.395, 12.354], [6.389, 0.551, 12.733], [6.965, 6.523, 7.056], [9.136, 10.141, 9.864], [4.795, 4.95, 9.689], [1.136, 6.25, 9.748], [5.476, 10.496, 8.657], [8.055, 6.891, 9.434], [4.266, 1.364, 6.695], [8.49, 2.088, 7.064], [3.159, 6.142, 6.039], [2.283, 10.496, 5.723], [5.545, 0.852, 9.992], [1.102, 3.764, 14.525], [1.507, 1.66, 10.88], [5.111, 6.424, 10.303], [9.384, 10.019, 6.684], [2.674, 8.983, 6.237], [4.204, 9.258, 6.814], [2.622, 1.268, 6.707], [8.585, 3.684, 6.72], [8.774, 4.814, 7.901], [2.877, 6.382, 7.626], [2.572, 0.865, 9.94], [6.706, 0.15, 6.487], [2.934, 7.616, 5.355], [1.292, 8.655, 7.068], [0.29, 10.496, 12.661], [8.154, 0.487, 7.215], [1.854, 2.555, 6.128], [8.529, 9.124, 10.954], [3.212, 4.694, 9.536], [7.034, 5.99, 15.383], [5.685, 6.05, 13.216], [9.471, 7.399, 7.287], [6.454, 3.046, 11.279], [7.084, 4.106, 6.129], [7.068, 7.279, 11.844], [0.149, 1.296, 11.75], [7.828, 3.815, 11.67], [4.283, 8.042, 12.011], [10.009, 3.853, 5.874], [5.543, 4.683, 8.277], [2.635, 9.308, 13.538], [9.717, 6.874, 11.47], [8.369, 7.534, 10.865], [1.762, 4.846, 16.829], [2.856, 8.874, 11.995], [2.164, 1.002, 8.267], [5.409, 6.905, 11.821], [2.068, 5.464, 8.689], [10.0, 2.561, 12.56], [4.052, 1.507, 10.129], [5.293, 4.084, 10.941], [8.352, 6.4, 7.919], [6.032, 5.204, 6.803], [10.206, 9.215, 9.06], [9.34, 3.407, 23.0], [1.834, 10.268, 22.382], [9.78, 1.742, 21.099], [0.197, 8.552, 20.469], [8.494, 7.944, 13.97], [6.077, 10.44, 11.23], [3.277, 8.668, 22.83], [9.577, 10.4, 19.035], [6.735, 2.096, 22.197], [6.259, 6.519, 17.271], [9.919, 8.751, 24.645], [5.858, 3.857, 21.701], [1.865, 1.673, 24.306], [3.046, 1.631, 22.644], [8.065, 1.345, 15.405], [5.054, 5.836, 21.754], [5.882, 4.197, 14.997], [4.094, 3.45, 22.796], [8.652, 1.488, 22.796], [0.433, 0.004, 20.72], [1.889, 10.466, 19.133], [6.776, 4.824, 23.541], [5.924, 0.056, 21.642], [7.15, 4.616, 18.1], [9.731, 7.101, 22.759], [7.178, 7.814, 24.572], [5.902, 6.688, 23.62], [7.538, 7.218, 18.937], [9.845, 10.243, 22.505], [1.47, 3.623, 22.507], [1.946, 8.719, 24.46], [5.562, 9.206, 19.814], [4.272, 1.162, 20.81], [0.591, 6.994, 24.22], [1.688, 6.883, 22.522], [1.813, 1.758, 20.936], [6.137, 7.427, 20.627], [10.207, 5.409, 20.786], [1.857, 5.098, 24.53], [7.655, 9.865, 19.031], [7.63, 9.124, 21.014], [4.997, 3.559, 19.862], [0.096, 3.558, 17.415], [7.421, 6.932, 22.175], [8.685, 5.311, 22.761], [7.813, 0.587, 13.472], [0.453, 3.38, 20.691], [0.123, 8.202, 16.458], [1.238, 6.943, 20.502], [2.988, 5.244, 22.821], [0.477, 3.456, 24.201], [5.006, 5.064, 16.701], [8.347, 8.611, 23.166], [9.861, 1.491, 24.488], [3.1, 1.621, 19.208], [4.969, 6.657, 19.014], [2.466, 9.307, 16.7], [7.344, 10.404, 23.164], [2.672, 3.094, 15.624], [9.881, 5.282, 24.541], [5.241, 8.181, 16.816], [5.362, 8.459, 22.383], [7.624, 4.674, 20.948], [3.003, 8.19, 20.833], [3.907, 6.834, 23.882], [4.273, 0.092, 23.068], [4.085, 3.876, 14.476], [7.38, 0.335, 17.188], [8.614, 5.313, 19.218], [6.908, 0.963, 19.841], [2.504, 5.218, 20.757], [0.653, 10.341, 24.094], [0.744, 6.522, 16.762], [9.687, 0.058, 15.332], [1.86, 6.923, 18.482], [9.925, 5.612, 17.617], [10.432, 8.783, 14.049], [9.535, 3.471, 19.129], [1.599, 3.326, 19.047], [3.655, 8.768, 18.583], [1.552, 7.886, 11.796], [3.042, 1.29, 15.025], [9.433, 4.968, 13.472], [3.769, 2.897, 17.601], [4.389, 0.481, 18.109], [6.156, 2.38, 18.15], [5.466, 10.188, 13.703], [0.458, 10.331, 17.17], [1.268, 1.972, 16.9], [3.394, 4.959, 18.611], [4.058, 9.97, 15.286], [6.191, 2.415, 15.914], [5.933, 2.138, 12.522], [0.699, 6.398, 14.827], [7.291, 6.751, 13.81]]}, "structure_after_r2SCAN": {"cell_angstrom": [10.5, 10.5, 30.0], "elements": "O O Si Si Si O O O Si O O Si O O Si O Si O Si Si O O O O O Si O Si O O O O Si O Si Si O O Si O O O O Si O O O O O O Si O O Si O O O O O O Si O Si O Si Si O O O Si Si O O O O O O O Hf O O Hf O Hf O Hf Hf O Hf O Hf Hf O O Hf O O O Hf O O O O O O Hf O O Hf O O Hf O O Hf O Hf O Hf O Hf Hf Hf O Hf O Hf O O O Hf O O O O O O O O O Hf O O Hf Al O O O Th O O Th O O O O O Th O Th O Th Th O O O Al", "tags": "11100011100110011011101000011110000000100010011110101111001111101011100022111121112122111221121122212221122111211111211112212211121212112211111211111111111111111111111", "positions_angstrom": [[6.578, 2.115, 9.924], [9.697, 1.097, 10.429], [0.875, 6.65, 11.281], [5.177, 0.056, 7.094], [10.236, 8.836, 7.48], [8.065, 0.122, 8.793], [9.107, 2.472, 16.343], [2.792, 9.934, 10.565], [8.728, 3.677, 12.817], [1.141, 4.42, 7.873], [4.697, 5.555, 5.913], [0.269, 5.343, 13.79], [7.795, 3.376, 14.09], [2.021, 5.082, 5.508], [1.091, 3.98, 6.307], [1.077, 5.455, 12.357], [6.483, 0.764, 12.665], [6.965, 6.523, 7.056], [9.184, 10.222, 9.846], [4.762, 5.002, 9.648], [1.177, 6.295, 9.741], [5.476, 10.496, 8.657], [8.106, 6.936, 9.416], [4.266, 1.364, 6.695], [8.49, 2.088, 7.064], [3.159, 6.142, 6.039], [2.283, 10.496, 5.723], [5.511, 0.88, 9.982], [0.564, 4.022, 14.672], [1.568, 1.816, 10.813], [5.055, 6.495, 10.21], [9.384, 10.019, 6.684], [2.674, 8.983, 6.237], [4.204, 9.258, 6.814], [2.622, 1.268, 6.707], [8.585, 3.684, 6.72], [8.774, 4.814, 7.901], [2.877, 6.382, 7.626], [2.585, 0.946, 9.906], [6.706, 0.15, 6.487], [2.934, 7.616, 5.355], [1.292, 8.655, 7.068], [0.37, 10.755, 12.611], [8.154, 0.487, 7.215], [1.854, 2.555, 6.128], [8.509, 9.25, 10.937], [3.194, 4.676, 9.517], [6.923, 6.279, 15.25], [5.758, 6.007, 13.046], [9.471, 7.399, 7.287], [6.42, 3.116, 11.193], [7.084, 4.106, 6.129], [7.111, 7.286, 11.716], [0.186, 1.512, 11.661], [7.802, 3.89, 11.494], [4.429, 8.156, 11.959], [10.009, 3.853, 5.874], [5.543, 4.683, 8.277], [2.862, 9.62, 13.349], [9.819, 7.108, 11.404], [8.421, 7.654, 10.812], [1.59, 5.239, 16.607], [2.991, 8.981, 11.898], [2.164, 1.002, 8.267], [5.465, 6.95, 11.712], [2.068, 5.464, 8.689], [10.066, 2.87, 12.354], [4.056, 1.601, 10.046], [5.271, 4.155, 10.881], [8.352, 6.4, 7.919], [6.032, 5.204, 6.803], [10.206, 9.215, 9.06], [8.976, 3.838, 22.662], [1.47, 10.698, 22.043], [9.38, 2.15, 20.751], [-0.181, 8.941, 20.181], [8.459, 8.065, 13.728], [5.92, 10.501, 11.301], [2.912, 9.098, 22.491], [9.24, 10.766, 18.728], [6.367, 2.524, 21.857], [5.965, 7.008, 16.952], [9.554, 9.182, 24.306], [5.524, 4.298, 21.418], [1.501, 2.103, 23.968], [2.682, 2.062, 22.305], [7.808, 1.534, 15.134], [4.716, 6.278, 21.422], [5.562, 4.633, 14.817], [3.73, 3.88, 22.458], [8.287, 1.919, 22.457], [0.051, 0.396, 20.399], [1.523, 10.791, 18.831], [6.411, 5.254, 23.202], [5.553, 0.491, 21.295], [6.796, 5.019, 17.778], [9.367, 7.532, 22.42], [6.813, 8.245, 24.233], [5.538, 7.118, 23.281], [7.255, 7.675, 18.582], [9.481, 10.673, 22.166], [1.105, 4.054, 22.168], [1.582, 9.15, 24.122], [5.215, 9.635, 19.5], [3.882, 1.601, 20.404], [0.227, 7.424, 23.881], [1.324, 7.314, 22.183], [1.41, 2.171, 20.558], [5.796, 7.856, 20.325], [9.864, 5.819, 20.437], [1.493, 5.529, 24.191], [7.338, 10.172, 18.716], [7.279, 9.498, 20.708], [4.771, 4.052, 19.552], [-0.14, 3.883, 17.089], [7.063, 7.352, 21.857], [8.32, 5.742, 22.422], [8.041, 1.013, 12.981], [0.043, 3.781, 20.379], [-0.109, 8.522, 16.257], [0.866, 7.346, 20.189], [2.624, 5.674, 22.482], [0.112, 3.886, 23.862], [4.657, 5.614, 16.363], [7.983, 9.041, 22.828], [9.496, 1.921, 24.15], [2.602, 2.031, 18.77], [4.67, 7.125, 18.686], [2.196, 9.742, 16.353], [6.98, 10.835, 22.826], [2.484, 3.478, 15.45], [9.517, 5.712, 24.203], [4.949, 8.67, 16.52], [4.997, 8.89, 22.044], [7.308, 5.09, 20.614], [2.645, 8.63, 20.512], [3.542, 7.265, 23.543], [3.908, 0.522, 22.729], [3.764, 4.309, 14.236], [7.0, 0.643, 16.926], [8.273, 5.671, 18.847], [6.615, 1.302, 19.552], [2.202, 5.694, 20.457], [0.288, 10.771, 23.756], [0.528, 6.868, 16.584], [9.299, 0.143, 15.077], [1.569, 7.321, 18.192], [9.666, 5.907, 17.283], [10.319, 8.995, 13.893], [9.187, 3.837, 18.748], [1.267, 3.871, 18.794], [3.309, 9.201, 18.311], [1.737, 7.911, 11.793], [2.711, 1.725, 14.708], [9.157, 5.256, 13.272], [3.547, 3.358, 17.314], [4.002, 0.903, 17.7], [5.834, 2.71, 17.932], [5.935, 10.664, 14.084], [0.118, 10.741, 16.868], [1.219, 2.28, 16.952], [3.15, 5.395, 18.393], [3.945, 10.514, 15.171], [5.94, 2.844, 15.69], [5.833, 2.281, 12.446], [0.482, 6.683, 14.656], [7.46, 6.702, 13.626]]}, "run_times": ["melt and quench of 2 cells with the learned potential PET-MAD, 64 runs (167 atoms): 3,600 to 5,682 s each on 4 vCPUs (AMD EPYC).", "r²SCAN relaxation, 127 runs (167 atoms): 162 to 1,112 s each on 16 vCPUs (AMD EPYC, Intel Xeon).", "HSE06 single point, 4 runs (167 atoms): 688 to 862 s each on 16 vCPUs (AMD EPYC, Intel Xeon)."]}